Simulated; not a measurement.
{"formula": "Cs2DyErSe4", "space_group": "P-3m1", "property": "refractive index and optical absorption", "method": {"name": "r²SCAN+rVV10 by independent particles, moved to HSE06's gap, without excitons, local fields, phonons or spin–orbit coupling", "program": "our DFT code", "known_error": "We have no test with 4f electrons held in the core, and in our tests on 54 other crystals with direct gaps over 1.2 eV, it missed the refractive index measured below the gap by 3% on average."}, "notes": ["The 4f electrons of Dy and Er are held in the core, so every transition from or to them is missing, and the real crystal can absorb light below these onsets.", "The onsets share the error of HSE06's gap. In our tests on six semiconductors with 4f electrons in the core, HSE06's gap was narrower than the measured one, mostly an edge of absorption, by 0.35 eV on average and by up to 0.6.", "The remaining notes are on the crystal's structure and ground state.", "Dy and Er are calculated as trivalent, with their 4f electrons held in the core, so those moments and levels are left out. Their PAW files are pslibrary's, regenerated with an added f projector that was set by agreement with VASP.", "The gap in r²SCAN+rVV10 is usually too narrow, but the 4f levels that are left out, above all Pr's and Tb's, can really lie inside a wide gap, and make the real one narrower still."], "values": {"refractive_index_at_long_wavelengths": 2.28, "electronic_permittivity": 5.21, "refractive_index_at_589_nm": 2.42, "refractive_index_at_589_nm_by_polarisation": {"across c": 2.45, "along c": 2.36}, "birefringence_at_long_wavelengths": 0.061, "birefringence_at_589_nm": 0.085, "abbe_number": 12, "onset_of_direct_absorption_at_1_per_μm_eV": 3.43, "onset_above_band_gap_eV": 0.8, "onset_of_direct_absorption_at_10_per_μm_eV": 3.56, "direct_absorption_at_589_nm_per_μm": 0, "efficiency_of_an_ideal_solar_cell_0.5_μm_thick_by_direct_absorption_percent": 1.1}, "structure": {"cell": {"a": 4.182, "c": 16.585}, "sites": [["Cs", "2d", "1/3", "2/3", 0.2508], ["Dy", "1a", 0, 0, 0], ["Er", "1b", 0, 0, 0.5], ["Se", "2d", "1/3", "2/3", 0.5922], ["Se", "2d", "1/3", "2/3", 0.906]], "relaxed_in": "r²SCAN+rVV10", "starting_structure": "a calculated one from the Open Quantum Materials Database"}, "ground_state": {"method": "r²SCAN+rVV10", "program": "our DFT code", "energy_above_hull_meV_per_atom": 0, "magnetic_order_without_4f_moments": "none"}, "notes_on_the_results": {"notes": ["Every transition is moved up by 0.54 eV, which makes the least direct gap 3.43 eV, as in HSE06. The band gap in HSE06 is 2.63 eV, and without phonons nothing is absorbed between the two.", "The transition across r²SCAN+rVV10's least direct gap, at M, is allowed: its Kane energy 2|p|²/m is 1.75 eV, as a mean over polarisations (2.6 across c and 0.00 along c). Another strong transition lies only 0.08 eV higher, and isn't counted.", "The polarisations' onsets lie close together: their spread, from where one reaches 1 per μm to where all do, is 0.05 eV.", "Up to 10 eV, the mean ε₂, smoothed by 0.1 eV, has peaks of 7.4 at 4.2 eV, 9.3 at 6.5 eV and 8.3 at 7.5 eV.", "Sunlight (AM1.5G) offers 4.7 mA/cm² above the band gap of 2.63 eV, of which a film 500 nm thick on a mirror, with no reflection at its front, absorbs 0.5 by direct transitions. With only the radiative loss of a perfect absorber with that gap, a film's efficiency would be 1.1%. With so indirect a gap a real film also absorbs with a phonon's help, as silicon does, and could be far more efficient."]}, "run_times": {"this_property": ["Our DFT code, HSE06 single point with band energies (8 atoms, 36 k-points, bands at 2 k-points): 73 s on 16 vCPUs (Intel Xeon).", "Our DFT code, r²SCAN+rVV10 single point with independent-particle optics (8 atoms, 98 k-points, 107 bands, k·p interpolation between the k-points): 1.9 min on 4 vCPUs (Intel Xeon).", "Our DFT code, r²SCAN+rVV10 single point with independent-particle optics (8 atoms, 98 k-points, 1 k-point for the optics, 29 empty bands): 23 s on 4 vCPUs (Intel Xeon).", "Together these used 28 vCPU-minutes."]}}